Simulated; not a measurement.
{"formula": "Cr2V4O13", "space_group": "P2_1/c", "property": "electric field gradients and quadrupole couplings", "method": {"name": "r²SCAN+U (U = 1 eV on Cr and 1 eV on V)", "program": "dft", "known_error": "In our tests on 74 crystals, none a known magnet or with a U, 83 quadrupole couplings lay typically 10% from the measured ones, but small ones can be far off, and in four salts with nearly degenerate d orbitals Fe's Mössbauer splittings were mostly 1.6 to 3 times too large."}, "notes": ["The gradients are for atoms at rest. Vzz is the tensor's principal value of largest size. A coupling is the size of eQVzz/h, for the isotope's tabulated quadrupole moment Q (Stone, IAEA, INDC(NDS)-0833, 2021). A site's number counts its element's sites in the structure's order.", "The gradients are those of the magnetic state, whose order, uneven filling of the orbitals or slight distortion can give a site a gradient or an asymmetry that the structure's symmetry forbids. Where it makes a site's atoms differ, the largest is given. An NQR line leaves out the hyperfine field of that order, which would split it.", "The remaining notes are on the crystal's structure and ground state.", "A crystal with this formula and space group has been made, but this one began from another, predicted structure, and needn't have the same arrangement of atoms.", "In our tests on oxides, the gap in r²SCAN with a U missed measured ones by 0.5 eV on average, and was about as often too wide as too narrow.", "r²SCAN+U can choose the wrong magnetic order, or give one to a crystal that really has none."], "caution": "Some of these results are doubtful; see the notes after them.", "structure": {"cell": {"a": 8.318, "b": 9.309, "c": 14.592, "beta": 103.25}, "sites": [["Cr", "4e", 0.0685, 0.0054, 0.244], ["Cr", "4e", 0.4448, 0.4981, 0.7665], ["V", "4e", 0.1096, 0.271, 0.4203], ["V", "4e", 0.2054, 0.2083, 0.656], ["V", "4e", 0.2852, 0.7085, 0.3409], ["V", "4e", 0.4955, 0.7146, 0.579], ["O", "4e", 0.0351, 0.6118, 0.6294], ["O", "4e", 0.0963, 0.1213, 0.3578], ["O", "4e", 0.0938, 0.1111, 0.7136], ["O", "4e", 0.0975, 0.6372, 0.3224], ["O", "4e", 0.0984, 0.2283, 0.5366], ["O", "4e", 0.2463, 0.1201, 0.2076], ["O", "4e", 0.2653, 0.6114, 0.803], ["O", "4e", 0.3048, 0.1498, 0.9239], ["O", "4e", 0.3733, 0.7929, 0.9637], ["O", "4e", 0.3882, 0.1302, 0.6647], ["O", "4e", 0.4204, 0.6111, 0.6513], ["O", "4e", 0.4, 0.6188, 0.2814], ["O", "4e", 0.4804, 0.1184, 0.3803]], "relaxed_in": "r²SCAN+U (U = 1 eV on Cr and 1 eV on V)", "starting_structure": "a calculated one from the Materials Project"}, "values": {"sites": {"Cr1": {"Vzz_1e21_V_per_m2": 0.65, "asymmetry": 0.31, "isotope": "53Cr", "quadrupole_coupling_size_MHz": 2.34, "highest_NQR_line_MHz": 1.19}, "Cr2": {"Vzz_1e21_V_per_m2": 0.91, "asymmetry": 0.99, "isotope": "53Cr", "quadrupole_coupling_size_MHz": 3.3, "highest_NQR_line_MHz": 1.9}, "V1": {"Vzz_1e21_V_per_m2": 3.8, "asymmetry": 0.73, "Vzz_axis": "at 83° to its shortest bond (to O)", "isotope": "51V", "quadrupole_coupling_size_MHz": 4.78, "highest_NQR_line_MHz": 0.966}, "V2": {"Vzz_1e21_V_per_m2": 1.8, "asymmetry": 0.82, "Vzz_axis": "at 81° to its shortest bond (to O)", "isotope": "51V", "quadrupole_coupling_size_MHz": 2.27, "highest_NQR_line_MHz": 0.451}, "V3": {"Vzz_1e21_V_per_m2": -1.74, "asymmetry": 0.96, "Vzz_axis": "towards a neighbouring O", "isotope": "51V", "quadrupole_coupling_size_MHz": 2.19, "highest_NQR_line_MHz": 0.422}, "V4": {"Vzz_1e21_V_per_m2": 3.82, "asymmetry": 0.27, "Vzz_axis": "towards a neighbouring O", "isotope": "51V", "quadrupole_coupling_size_MHz": 4.8, "highest_NQR_line_MHz": 1.02}, "O1": {"Vzz_1e21_V_per_m2": 3.4, "asymmetry": 0.63, "isotope": "17O", "quadrupole_coupling_size_MHz": 2.1, "highest_NQR_line_MHz": 0.592}, "O2": {"Vzz_1e21_V_per_m2": 3.43, "asymmetry": 0.88, "isotope": "17O", "quadrupole_coupling_size_MHz": 2.12, "highest_NQR_line_MHz": 0.573}, "O3": {"Vzz_1e21_V_per_m2": 3.83, "asymmetry": 0.66, "isotope": "17O", "quadrupole_coupling_size_MHz": 2.37, "highest_NQR_line_MHz": 0.664}, "O4": {"Vzz_1e21_V_per_m2": 3.44, "asymmetry": 0.59, "isotope": "17O", "quadrupole_coupling_size_MHz": 2.13, "highest_NQR_line_MHz": 0.603}, "O5": {"Vzz_1e21_V_per_m2": 4.62, "asymmetry": 0.39, "isotope": "17O", "quadrupole_coupling_size_MHz": 2.86, "highest_NQR_line_MHz": 0.834}, "O6": {"Vzz_1e21_V_per_m2": -4.34, "asymmetry": 0.61, "isotope": "17O", "quadrupole_coupling_size_MHz": 2.69, "highest_NQR_line_MHz": 0.759}, "O7": {"Vzz_1e21_V_per_m2": -4.29, "asymmetry": 0.53, "isotope": "17O", "quadrupole_coupling_size_MHz": 2.65, "highest_NQR_line_MHz": 0.758}, "O8": {"Vzz_1e21_V_per_m2": 3.59, "asymmetry": 0.32, "isotope": "17O", "quadrupole_coupling_size_MHz": 2.22, "highest_NQR_line_MHz": 0.654}, "O9": {"Vzz_1e21_V_per_m2": 4.93, "asymmetry": 0.35, "isotope": "17O", "quadrupole_coupling_size_MHz": 3.05, "highest_NQR_line_MHz": 0.895}, "O10": {"Vzz_1e21_V_per_m2": 3.27, "asymmetry": 0.67, "isotope": "17O", "quadrupole_coupling_size_MHz": 2.02, "highest_NQR_line_MHz": 0.566}, "O11": {"Vzz_1e21_V_per_m2": 3.48, "asymmetry": 0.6, "isotope": "17O", "quadrupole_coupling_size_MHz": 2.15, "highest_NQR_line_MHz": 0.609}, "O12": {"Vzz_1e21_V_per_m2": 3.72, "asymmetry": 0.59, "isotope": "17O", "quadrupole_coupling_size_MHz": 2.3, "highest_NQR_line_MHz": 0.652}, "O13": {"Vzz_1e21_V_per_m2": 3.04, "asymmetry": 0.71, "isotope": "17O", "quadrupole_coupling_size_MHz": 1.88, "highest_NQR_line_MHz": 0.522}}}, "ground_state": {"method": "r²SCAN+U", "program": "dft", "energy_above_hull_meV_per_atom": 0, "magnetic_order": "antiferromagnetic"}, "notes_on_the_results": {"notes": ["By Löwdin's projections, V1's d orbitals hold 3.22 electrons, and dxy + dx²−y² − (dxz + dyz)/2 − dz² is +0.16, with z along the axis of Vzz; V2's d orbitals hold 3.22 electrons, and dxy + dx²−y² − (dxz + dyz)/2 − dz² is +0.06, with z along the axis of Vzz; V4's d orbitals hold 3.22 electrons, and dxy + dx²−y² − (dxz + dyz)/2 − dz² is +0.13, with z along the axis of Vzz. These counts move charge from anions to cations, so they compare only between sites with like neighbours, and to about 0.03 electron. A positive imbalance makes Vzz more positive, but uneven p orbitals, which aren't counted, often outweigh it.", "Where the asymmetry is near 1, Vzz's sign and axis say little.", "The remaining notes are on the crystal's structure and ground state.", "The crystal's relaxation moved far from the starting structure."]}, "run_times": {"this_property": ["r²SCAN+U single point with electric field gradients (76 atoms, 36 k-points, spin-polarised): 10 min on 16 vCPUs (Intel Xeon).", "r²SCAN+U single point (76 atoms, 36 k-points, spin-polarised): 13 min on 16 vCPUs (Intel Xeon).", "Together these used 6.2 vCPU-hours."]}}